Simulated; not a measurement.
{"formula": "La2MgRh3Sb4", "space_group": "P-4m2", "property": "plasma frequency and Fermi velocity", "method": {"name": "r²SCAN", "program": "The DFT code and BoltzTraP2 26.3.1", "known_error": "In our tests on 28 metals, its plasma frequencies missed the measured ones by 13% in the median and were mostly too high, most of all in the magnets Fe and FeSn, at 1.7 and 2.6 times the measured."}, "notes": ["BoltzTraP2 interpolated the bands from 228 irreducible k-points. The sums over the Fermi surface are at 300 K, without spin–orbit coupling. The plasma frequency is Drude's, unscreened. All electrons are taken to have one mean free path λ, which isn't calculated. Correlations that make electrons heavier are left out."], "values": {"plasma_frequency_eV": 3.7, "rms_fermi_velocity_1e5_m_per_s": 5.74, "resistivity_times_mean_free_path_1e-16_ohm_m2": 21.6, "lowest_plasma_frequency_eV": 2.44, "highest_plasma_frequency_eV": 4.18, "resistivity_times_mean_free_path_along_best_axis_1e-16_ohm_m2": 17.5, "resistivity_times_mean_free_path_along_worst_axis_1e-16_ohm_m2": 40.9}, "structure": {"cell": {"a": 4.559, "c": 10.922}, "sites": [["La", "2g", 0, 0.5, 0.2597], ["Mg", "1a", 0, 0, 0], ["Rh", "1b", 0.5, 0.5, 0], ["Rh", "2g", 0, 0.5, 0.6163], ["Sb", "1c", 0.5, 0.5, 0.5], ["Sb", "1d", 0, 0, 0.5], ["Sb", "2g", 0, 0.5, 0.856]], "relaxed_in": "r²SCAN", "starting_structure": "a calculated one from the Alexandria database"}, "ground_state": {"method": "r²SCAN", "program": "dft", "energy_above_hull_meV_per_atom": 69, "magnetic_order": "none"}, "notes_on_the_results": {"notes": ["The plasma frequency is 4.18 eV in the ab plane and 2.44 along c, with a root mean square of 3.70. On their own k-mesh, these sums have 0.36 states per eV and atom at the Fermi level.", "The resistivity times λ is 17.5 × 10⁻¹⁶ Ω m² in the ab plane and 40.9 along c, with a harmonic mean of 21.6."]}, "run_times": {"this_property": ["r²SCAN single point with band energies (10 atoms, 196 k-points, bands at 40 k-points): 30 s on 4 vCPUs (AMD EPYC).", "r²SCAN single point with band energies, 4 runs (10 atoms, 196 k-points): from 17 s (bands at 105 k-points) to 39 s (bands at 320 k-points) on 16 vCPUs (AMD EPYC), summing to 1.9 min.", "BoltzTraP2, band interpolation and Boltzmann transport, 3 runs (10 atoms, 5 bands): from 3 s (40 irreducible k-points) to 3 s (228 irreducible k-points) on 4 vCPUs (AMD EPYC), summing to 9 s.", "Together these used 33 vCPU-minutes."]}}